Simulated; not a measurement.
{"formula": "Pd4Cu3Sb", "space_group": "Pmma", "property": "Mössbauer parameters", "of": {"nucleus": "121Sb"}, "method": {"name": "r²SCAN", "program": "dft", "known_error": "In our tests its isomer shifts missed 16 measured ones by 0.5 mm/s on average, and its quadrupole couplings missed 83 measured ones of various elements, three of them Sb's, by 10% in the median."}, "notes": ["The parameters are for atoms at rest. Velocities are for the γ ray of 37.13 keV. The coupling is eQVzz, for the ground level's tabulated quadrupole moment Q of −543 mb (Stone, IAEA, INDC(NDS)-0833, 2021).", "The isomer shift is against InSb, from the density at the nucleus by a straight line that is fitted to the measured shifts of 16 sites. In our tests that line put InSb itself at +0.47 mm/s, and not at zero. How well it ranks similar crystals hasn't been tested.", "Spin–orbit coupling is left out, which can move the gradients at and beside Sb. In our tests it moved some heavy elements' by next to nothing, and Bi's in Bi₂Se₃ by over half."], "structure": {"cell": {"a": 8.936, "b": 5.654, "c": 4.546}, "sites": [["Pd", "4g", 0, 0.2438, 0], ["Pd", "4k", 0.25, 0.2458, 0.4037], ["Cu", "2c", 0, 0, 0.5], ["Cu", "2e", 0.25, 0, 0.9008], ["Cu", "2f", 0.25, 0.5, 0.9117], ["Sb", "2d", 0, 0.5, 0.5]], "relaxed_in": "r²SCAN", "starting_structure": "a calculated one from the Alexandria database"}, "values": {"sites": {"Sb": {"isomer_shift_mm_per_s": 2.13, "quadrupole_coupling_mm_per_s": 3.67, "Vzz_1e21_V_per_m2": -8.37, "asymmetry": 0.7, "Vzz_axis": "at 48° to its shortest bond (to Pd)"}}}, "ground_state": {"method": "r²SCAN", "program": "dft", "energy_above_hull_meV_per_atom": 23, "magnetic_order": "none"}, "notes_on_the_results": {"notes": ["By Löwdin's projections, Sb's valence shell holds 1.55 s and 3.42 p electrons, of which the p orbital along the axis of Vzz holds 1.18 electrons, and the two across it 1.12 each on average. These counts move charge from anions to cations, so they compare only between sites with like neighbours, and to about 0.03 electron. In our tests an imbalance of under 0.2 electron followed the gradient poorly. In a few test crystals an s electron was worth about −19 mm/s of shift, and a p electron +1."]}, "run_times": {"this_property": ["r²SCAN single point with electric field gradients, 2 runs (16 atoms): 31 s (384 k-points) and 42 s (800 k-points) on 16 vCPUs (AMD EPYC).", "r²SCAN single point (16 atoms, 384 k-points): 46 s on 16 vCPUs (Intel Xeon).", "Together these used 32 vCPU-minutes."]}}